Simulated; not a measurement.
{"formula": "Ti3InC2", "space_group": "P6_3/mmc", "property": "electric field gradients and quadrupole couplings", "method": {"name": "r²SCAN", "program": "dft", "known_error": "In our tests on 74 crystals, 83 quadrupole couplings of various elements lay typically 10% from the measured ones, and within 25% four times in five, though small ones can be far off."}, "notes": ["The gradients are for atoms at rest. Vzz is the tensor's principal value of largest size. A coupling is the size of eQVzz/h, for the isotope's tabulated quadrupole moment Q (Stone, IAEA, INDC(NDS)-0833, 2021). A site's number counts its element's sites in the structure's order.", "Spin–orbit coupling is left out, which can move the gradients at and beside In. In our tests it moved some heavy elements' by next to nothing, and Bi's in Bi₂Se₃ by over half."], "caution": "Some of these results are doubtful; see the notes after them.", "structure": {"cell": {"a": 3.118, "c": 19.08}, "sites": [["Ti", "2a", 0, 0, 0], ["Ti", "4f", "1/3", "2/3", 0.122], ["In", "2b", 0, 0, 0.25], ["C", "4f", "1/3", "2/3", 0.5677]], "relaxed_in": "r²SCAN", "starting_structure": "a calculated one, made by putting other elements into a structure from the Materials Project or the Crystallography Open Database and relaxing it with the learned potential PET-OMat"}, "values": {"sites": {"Ti1": {"Vzz_1e21_V_per_m2": -0.41, "asymmetry": 0.0, "isotope": "49Ti", "quadrupole_coupling_size_MHz": 2.46, "highest_NQR_line_MHz": 0.528}, "Ti2": {"Vzz_1e21_V_per_m2": 3.3, "asymmetry": 0.0, "isotope": "49Ti", "quadrupole_coupling_size_MHz": 19.7, "highest_NQR_line_MHz": 4.22}, "In": {"Vzz_1e21_V_per_m2": -22.7, "asymmetry": 0.0, "Vzz_axis": "along c", "isotope": "115In", "quadrupole_coupling_size_MHz": 424, "highest_NQR_line_MHz": 70.6}, "C": {"Vzz_1e21_V_per_m2": 0.48, "asymmetry": 0.0}}}, "ground_state": {"method": "r²SCAN", "program": "dft", "energy_above_hull_meV_per_atom": 0, "magnetic_order": "none"}, "notes_on_the_results": {"notes": ["By Löwdin's projections, In's p orbital along the axis of Vzz holds 1.08 electrons, and the two across it 0.66 each on average. These counts move charge from anions to cations, so they compare only between sites with like neighbours, and to about 0.03 electron. In our tests such counts followed large changes of a gradient, but not always those of about 10%.", "At Ti1, Ti2 and C, a coarser mesh of k-points may change the gradient by up to a quarter, or by 0.04 × 10²¹ V/m² where it is small."]}, "run_times": {"this_property": ["r²SCAN single point with electric field gradients (12 atoms, 1,600 k-points): 8 s on 16 vCPUs (AMD EPYC).", "r²SCAN single point with electric field gradients (12 atoms, 768 k-points): 12 s on 4 vCPUs (AMD EPYC).", "r²SCAN single point (12 atoms, 768 k-points): 22 s on 4 vCPUs (AMD EPYC).", "Together these used 4.4 vCPU-minutes."]}}